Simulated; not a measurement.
{"defect": "a vacancy of C", "passivant": "H", "place": "3.8 Å into the 4H-SiC from interface 1, the Si face, (0001), of 4H-SiC under nitrided SiO₂", "stack": "nitrided SiO₂ on the polar faces of 4H-SiC", "series": ["H at one C vacancy (at C131, a vacancy of C) in a stack of nitrided SiO₂ on the polar faces of 4H-SiC, by the number of passivating atoms"], "model": "The clean cell has 283 atoms and is 11.1 × 11.1 Å in the plane. It repeats 15 Å of 4H-SiC and 12 Å of amorphous SiO₂, with no vacuum. In the plane the 4H-SiC has r²SCAN's lattice constant (a = 3.078 Å). The film is one small, fully bonded network of about 2.3 g/cm³, which stands in for the glass. It has five N atoms near interface 1, but its band edges and permittivity are taken as the pure oxide's. Interface 1 has six Si–O and five Si–N bonds to the film, with one C adatom on three Si. Interface 2 has three C–Si and three C–O bonds to the film, with eight threefold N atoms in place of C. The cell is one of 48 networks that were annealed by switching bonds under a model of springs, with three H atoms on chosen sorts of site. The learned potential PET-MAD relaxed the lowest, and r²SCAN chose among eight for a low energy, a clean gap, a small field in the channel and a usual density. The cell was aged until 47 anneals and pushes with PET-MAD proposed nothing that r²SCAN put 0.01 eV lower. r²SCAN then relaxed its atoms and its period. A real interface has many local structures, and this is only one.", "method": "Plane-wave PAW DFT in our DFT code, with waves that fade out about a cutoff of 510 eV and end at 561, the one k-point (¼, ¼, ¼) and 0.01 eV of Gaussian smearing. The meta-GGA r²SCAN and the screened hybrid HSE06 each relaxed all the atoms, at a fixed lattice. The learned potential PET-MAD, which knows no charge, relaxed 78 starts of the bare defect and 48 with the passivant, and proposed their forms. Rough neutral single points, and then the relaxed states' orbitals, suggested which charges could be stable with the Fermi level between about -0.2 and 3.4 eV on HSE06's scale below. No charge past ±4 was tried, nor past ±2 in a cell that differs from the clean one only by an O atom or an added H. r²SCAN relaxed the likeliest forms, and any that were built by rule, with the charge +4, +3, +2, +1, 0, −1, −2, −3 or −4 when bare and +4, +3, +2, +1, 0, −1, −2, −3 or −4 with the passivant. In each charge that the bare defect or the passivated one held, it also relaxed any new form among the lowest two that another learned potential found from those forms and 32 or more distortions. For the bare and the passivated defect that search had two rounds, whose starts and forms are counted together, repeats included. The second had more and other distortions, and handed up to twice as many forms to r²SCAN. Since the first binding energies suggested that the two cells had settled differently, each was then also started from the other's stable states, with the passivant taken out or put in as ions. HSE06 relaxed the lowest of them, and further starts. Each charge's lowest state was then solved again with a free spin and a search for lower electronic states. A charge counts only if it stays at the defect, and its periodic images are removed by this study's own solution of Komsa and Pasquarello's model for layered dielectrics. The single points are only of the charges that HSE06 holds. So small a cell can't show a shallow level. A layer's band edges are calculated apart, in the same functional on a k-mesh, and lined up by the potential at its inner atoms. They are the bulk material's, and lack a thin layer's confinement, though a monolayer's are those of the lone sheet. A crystal's have r²SCAN's shift from spin–orbit coupling, which nothing else has, and a glass's lie in the tails of its bands. No energy has vibrations or temperature.", "known_errors": "Against 10 measured activation energies of H₂'s reaction with dangling bonds and of the H's loss, with zero-point terms, HSE06 was 0.35 eV off on average (16% of their size). That missed our marks, but beat predicting no change between like cases. The others' mean misses were: HISS 0.36 eV (17%), r²SCAN 0.39 eV (18%). At the Si and Ge of a channel, its barriers counted from H₂ in the gas were on average 0.33 eV too low (21%), and its energies to free an H atom 0.48 eV too high (18%). Some of the measured barriers count from H₂ dissolved in the oxide, which could move that first error by 0.1 eV (6%) either way. Those are all in Si, SiGe, SiC or SiO₂, and no other material's, passivant's or step's energy was checked. r²SCAN's anharmonic X–H stretches were on average 2.6% from 12 measured ones, some of them on free surfaces. That failed our check, as it did no better between like cases than predicting no change. Against 10 measured levels of dangling bonds at Si and SiC under SiO₂, HSE06 was 0.58 eV off on average (28% of the gap). That failed our check, as it did no better between like cases than predicting no change. On Si its +1/0 levels were on average 0.31 eV too low (28%), and its 0/−1 levels 0.13 eV too high (12%). On SiC those of a C adatom over a second-layer C, which may not be the measured centre, were 2.01 eV too high (62%). On the hollow site, which was tried afterwards, its +1/0 level was 0.43 eV too low (13%), and its 0/−1 level 0.92 eV too high (28%). Against 46 measured levels of main-group defects in bulk crystals, placed in the middle of such stacks' channels, HSE06 gave a value for 43, and was 0.13 eV off on average (7% of the gap). That missed our marks, but beat predicting no change between like cases. Against 24 measured levels of transition metals placed likewise, HSE06 was 0.18 eV off on average (13% of the gap). That passed our check. Against 9 measured levels in insulators, which are less surely assigned, HSE06 gave a value for 7, and was 0.54 eV off on average (8% of the insulator's calculated gap), mostly too low. That missed our marks, but beat predicting no change between like cases. Against 36 measured valence offsets at insulators, HSE06 was 0.73 eV off on average (36% of their size), mostly too low. That missed our marks, but beat predicting no change between like cases. HSE06's isotropic hyperfine couplings were a median of 22% from 9 measured ones. That missed our marks, but beat predicting no change between like cases. A 4×4 k-mesh moved r²SCAN's formation energies of seven defects by up to 0.03 eV (about 1%) in a stack on Si that is 12 Å wide, and a Si vacancy's by 0.18 eV (about 5%) in one of 11 Å. The search for forms had one round unless the method says two, and it can miss a lower one, above all in a glass. After one round, a harder search put some charge over 0.1 eV lower in r²SCAN in 18 of 70 random defects, by 0.55 eV on average (19% of those formation energies) and up to 1.3. After two, a third round did so in 8 of 50 others, by 0.47 eV on average (23% of those formation energies) and up to 1.0. A state with fewer than two unpaired electrons had our DFT code's light search for lower electronic states, and its standard one lowered none of 180 such states. In 139 defects, VASP's r²SCAN levels on the same structures differed by 0.02 eV on average (0.8% of the first layer's HSE06 gap). In 73 cases drawn at random, a wider search from another seed found a passivated form over 0.1 eV lower in r²SCAN for 21, by up to 3.44 eV (74% of its binding energy). In 69 cases, VASP's r²SCAN binding energy on the same structures differed by 0.03 eV on average (0.5%).", "notes": ["In HSE06's charge −1 the passivant has left the defect's own atoms, and bonds to C122.", "In HSE06's charge −2 the passivant has left the defect's own atoms, and bonds to C122.", "The lone interstitial: In HSE06's charge +1 it brings the new bonds Si106–H284 and C121–H284. In HSE06's charge −1 it brings the new bonds Si76–H284, Si81–H284, Si87–H284 and Si116–H284.", "Bare: In charge −1 the atoms ended in different forms in HSE06 and r²SCAN, so part of their difference is one of structure.", "With the passivant: In HSE06's charge −1 and −2 a neighbouring Si has moved into the vacant site and left its own, which makes another defect. So a level between such a charge and another joins two different defects.", "With the passivant: At a level outside the gap of 4H-SiC, one of the two charges would in time give its carrier to those bands. It stays at the defect here, since this thin cell's gap is wider or its own atoms hold it.", "The interstitial H that some binding energies count from isn't at the named place in every charge. In HSE06 its charge −1 lies 7.1 Å into the 4H-SiC."], "conventions": "Edges, levels and orbitals count from each functional's own valence edge of 4H-SiC, where that layer comes nearest to the bare defect, though a lone interstitial inside that layer counts from the edge at its own place. A built-in field makes that edge vary with depth, which moves any energy that changes the charge. A binding energy is what it takes to remove the passivant, and a reaction energy is negative where passivation gives energy off. An energy at an edge or at mid-gap has the Fermi level there in 4H-SiC, and each defect in its lowest held charge. Atoms keep their numbers in the clean stack, added ones follow those, and z runs across the layers. Each near atom is at its periodic image nearest the defect, so a bond may cross the cell's edge. An IAO charge is an atom's charge in our DFT code's intrinsic atomic orbitals.", "band_edges_eV": {"HSE06": {"4H-SiC": {"valence": 0.0, "conduction": 3.13}, "amorphous SiO₂": {"valence": -2.51, "conduction": 4.96}}, "HISS": {"4H-SiC": {"valence": 0.0, "conduction": 3.67}, "amorphous SiO₂": {"valence": -2.9, "conduction": 5.65}}, "TASK": {"4H-SiC": {"valence": 0.0, "conduction": 2.96}, "amorphous SiO₂": {"valence": -2.34, "conduction": 6.16}}, "r²SCAN": {"4H-SiC": {"valence": 0.0, "conduction": 2.6}, "amorphous SiO₂": {"valence": -2.08, "conduction": 4.28}}, "G₀W₀ from HSE06, in the bulk crystal, on HSE06's scale, with no like correction to the defect's levels": {"known_error": "G₀W₀'s edges aren't shown to be better than the hybrids'. It has no vertex terms or vibrations, its gap of Si is 1.41 eV, or 26% over the 1.12 measured at room temperature, and a start from r²SCAN made seven crystals' gaps 6 to 15% narrower.", "4H-SiC": {"valence": -0.68, "conduction": 3.01}}}, "binding_energy_eV": {"against a free H atom": {"with both in charge +2": {"HSE06": 1.76, "HISS": 1.82, "r²SCAN": 1.89}, "with both in charge +1": {"HSE06": 2.56, "HISS": 2.6, "r²SCAN": 2.61}, "with both in charge 0": {"HSE06": 2.25, "HISS": 2.35, "r²SCAN": 2.42}, "with both in charge −1": {"HSE06": 2.54, "HISS": 2.73, "r²SCAN": 2.59}, "with both in charge −2": {"HSE06": 1.71, "HISS": 1.91, "r²SCAN": 1.83}, "at the valence edge": {"HSE06": 2.51, "HISS": 2.88, "r²SCAN": 2.19}, "at mid-gap": {"HSE06": 2.56, "HISS": 2.6, "r²SCAN": 2.61}, "at the conduction edge": {"HSE06": 1.9, "HISS": 1.91, "r²SCAN": 2.04}}, "against interstitial H, as found at one place 4.9 Å into the 4H-SiC": {"at mid-gap, where HSE06 gives that the charge +1": {"HSE06": 2.47, "r²SCAN": 2.59}}}, "reaction_energy_at_mid-gap_eV": {"exchanging atoms with H₂ molecules": {"HSE06": -0.29, "HISS": -0.34, "r²SCAN": -0.27}}, "effect on the gap of 4H-SiC": {"bare, it has a deep level in the gap; with the passivant, it has a deep level in the gap": ["HSE06", "HISS", "TASK", "r²SCAN"]}, "lowest_held_charges_as_the_Fermi_level_rises_through_that_gap": {"bare": {"HSE06": ["+2", "+1", "0", "−2"], "HISS": ["+2", "+1", "0", "−2"], "TASK": ["+2", "+1", "0", "−2"], "r²SCAN": ["+2", "+1", "0", "−2"]}, "passivated": {"HSE06": ["+3", "+1", "0", "−1"], "HISS": ["+3", "+1", "0", "−1"], "TASK": ["+3", "+1", "0", "−1"], "r²SCAN": ["+3", "+1", "0", "−1"]}}, "charge_transition_levels_eV": {"bare": {"+2/+1": {"HSE06": 1.45, "HISS": 1.8, "TASK": 1.17, "r²SCAN": 1.03}, "+1/0": {"HSE06": 1.58, "HISS": 1.95, "TASK": 1.33, "r²SCAN": 1.31}, "0/−1, which are never the lowest together in HSE06": {"HSE06": 2.67, "HISS": 3.11, "TASK": 2.35, "r²SCAN": 2.15}, "0/−2": {"HSE06": 2.58, "HISS": 2.98, "TASK": 2.18, "r²SCAN": 2.11}, "−1/−2, which are never the lowest together in HSE06": {"HSE06": 2.49, "HISS": 2.85, "TASK": 2.02, "r²SCAN": 2.06}}, "passivated": {"+3/+2, which are never the lowest together in HSE06": {"HSE06": 0.75, "HISS": 1.06, "TASK": 0.45, "r²SCAN": 0.31}, "+3/+1": {"HSE06": 0.7, "HISS": 1.04, "TASK": 0.36, "r²SCAN": 0.31}, "+2/+1, which are never the lowest together in HSE06": {"HSE06": 0.65, "HISS": 1.01, "TASK": 0.26, "r²SCAN": 0.31}, "+1/0": {"HSE06": 1.89, "HISS": 2.2, "TASK": 1.68, "r²SCAN": 1.5}, "0/−1": {"HSE06": 2.38, "HISS": 2.73, "TASK": 2.11, "r²SCAN": 1.98}, "−1/−2": {"HSE06": 3.32, "HISS": 3.68, "TASK": 3.11, "r²SCAN": 2.82}}}, "agreement_of_the_functionals": {"spread_of_the_binding_energy_at_mid-gap": "0.05 eV, or 2% of HSE06's binding energy", "all_give_the_reaction_with_the_elements_one_sign": true}, "bare_at_mid-gap_in_HSE06": [{"charge": "+1", "net_spin_moment_mu_B": 1, "atoms": [{"atom": "Si147", "bonds_angstrom": {"C132": 1.862, "C125": 1.866, "C162": 1.894}, "bond_angles_degrees": [108.8, 110.0, 112.2], "iao_charge": 0.86, "iao_charge_in_the_clean_stack": 1.06}, {"atom": "Si136", "bonds_angstrom": {"C121": 1.87, "C122": 1.908, "C151": 1.937}, "bond_angles_degrees": [106.7, 114.6, 115.3], "iao_charge": 0.8, "iao_charge_in_the_clean_stack": 1.05}, {"atom": "Si141", "bonds_angstrom": {"C156": 1.841, "C124": 1.849, "C128": 1.894}, "bond_angles_degrees": [110.4, 111.2, 113.5], "iao_charge": 0.86, "iao_charge_in_the_clean_stack": 1.06}, {"atom": "Si116", "bonds_angstrom": {"C102": 1.853, "C91": 1.879, "C96": 1.88}, "bond_angles_degrees": [108.1, 112.5, 113.0], "iao_charge": 0.76, "iao_charge_in_the_clean_stack": 1.05}], "distances_across_the_defect_angstrom": {"Si147–Si116": 3.05, "Si136–Si141": 3.11, "Si147–Si136": 3.14, "Si147–Si141": 3.19, "Si141–Si116": 3.31, "Si136–Si116": 3.31}, "largest_move_of_a_host_atom_angstrom": {"within 5 Å": 0.13, "beyond": 0.06}, "hirshfeld_spins": {"Si116": 0.23, "Si136": 0.15, "Si141": 0.12, "Si147": 0.05}, "hyperfine_couplings_MHz": [{"atom": "Si116", "isotope": "Si-29", "isotropic": -225.1, "principal_values": [-294.5, -191.1, -189.6]}, {"atom": "Si136", "isotope": "Si-29", "isotropic": -127.4, "principal_values": [-165.9, -109.3, -107.0]}, {"atom": "Si141", "isotope": "Si-29", "isotropic": -73.3, "principal_values": [-101.2, -60.1, -58.6]}, {"atom": "Si147", "isotope": "Si-29", "isotropic": -26.3, "principal_values": [-32.8, -24.2, -21.8]}], "localised_orbitals": [{"eV": 0.99, "spin": "up", "filling": 1.0, "share_on_the_near_atoms": 0.77, "largest_shares": {"Si116": 0.2, "Si136": 0.14, "Si141": 0.11, "Si147": 0.06}}, {"eV": 2.15, "spin": "down", "filling": 0.0, "share_on_the_near_atoms": 0.72, "largest_shares": {"Si116": 0.17, "Si136": 0.12, "Si141": 0.12, "Si147": 0.08}}, {"eV": 2.35, "spin": "up", "filling": 0.0, "share_on_the_near_atoms": 0.72, "largest_shares": {"Si141": 0.17, "Si147": 0.14, "Si136": 0.11, "Si116": 0.06}}, {"eV": 2.51, "spin": "down", "filling": 0.0, "share_on_the_near_atoms": 0.69, "largest_shares": {"Si141": 0.15, "Si147": 0.14, "Si136": 0.1, "Si116": 0.07}}], "included_correction_for_periodic_images_eV": 0.08}], "passivated_in_HSE06": [{"charge": "+3", "net_spin_moment_mu_B": 0, "atoms": [{"atom": "H284", "bonds_angstrom": {"Si147": 1.688}, "iao_charge": -0.2}, {"atom": "Si147", "bonds_angstrom": {"H284": 1.688, "C132": 1.846, "C162": 1.848, "C125": 1.848}, "bond_angles_degrees": [102.8, 106.0, 106.2, 112.7, 113.8, 114.1], "iao_charge": 1.0, "iao_charge_in_the_clean_stack": 1.06}, {"atom": "Si136", "bonds_angstrom": {"C122": 1.824, "C121": 1.828, "C151": 1.88}, "bond_angles_degrees": [113.1, 118.9, 122.9], "iao_charge": 1.09, "iao_charge_in_the_clean_stack": 1.05}, {"atom": "Si141", "bonds_angstrom": {"C156": 1.799, "C124": 1.807, "C128": 1.813}, "bond_angles_degrees": [116.9, 118.0, 118.1], "iao_charge": 1.11, "iao_charge_in_the_clean_stack": 1.06}, {"atom": "Si116", "bonds_angstrom": {"C102": 1.805, "C91": 1.806, "C96": 1.807}, "bond_angles_degrees": [117.1, 118.0, 118.4], "iao_charge": 1.11, "iao_charge_in_the_clean_stack": 1.05}], "distances_across_the_defect_angstrom": {"Si147–Si136": 3.45, "Si147–Si141": 3.49, "Si147–Si116": 3.49, "Si136–Si141": 3.67, "Si141–Si116": 3.7, "Si136–Si116": 3.74}, "new_bonds_angstrom": {"Si147–H284": 1.69}, "largest_move_of_a_host_atom_angstrom": {"within 5 Å": 0.39, "beyond": 0.05}, "localised_orbitals": [{"eV": 1.34, "spin": "both", "filling": 0.0, "share_on_the_near_atoms": 0.69, "largest_shares": {"Si136": 0.14, "H284": 0.14, "Si141": 0.14, "Si147": 0.06}}, {"eV": 1.47, "spin": "both", "filling": 0.0, "share_on_the_near_atoms": 0.65, "largest_shares": {"Si116": 0.23, "H284": 0.12, "C96": 0.05, "C91": 0.04}}, {"eV": 1.67, "spin": "both", "filling": 0.0, "share_on_the_near_atoms": 0.68, "largest_shares": {"Si141": 0.16, "Si136": 0.13, "H284": 0.12, "C128": 0.04}}], "included_correction_for_periodic_images_eV": 0.62}, {"charge": "+2", "net_spin_moment_mu_B": 1, "atoms": [{"atom": "H284", "bonds_angstrom": {"Si116": 1.56}, "iao_charge": -0.17}, {"atom": "Si147", "bonds_angstrom": {"C125": 1.829, "C132": 1.833, "C162": 1.833}, "bond_angles_degrees": [114.7, 114.8, 116.9], "iao_charge": 1.03, "iao_charge_in_the_clean_stack": 1.06}, {"atom": "Si136", "bonds_angstrom": {"C121": 1.86, "C122": 1.862, "C151": 1.913}, "bond_angles_degrees": [109.1, 117.5, 120.1], "iao_charge_in_the_clean_stack": 1.05}, {"atom": "Si141", "bonds_angstrom": {"C156": 1.814, "C124": 1.819, "C128": 1.836}, "bond_angles_degrees": [115.3, 116.5, 116.7], "iao_charge": 1.02, "iao_charge_in_the_clean_stack": 1.06}, {"atom": "Si116", "bonds_angstrom": {"H284": 1.56, "C102": 1.85, "C96": 1.852, "C91": 1.853}, "bond_angles_degrees": [102.1, 104.9, 107.4, 112.6, 113.8, 114.7], "iao_charge": 0.93, "iao_charge_in_the_clean_stack": 1.05}], "distances_across_the_defect_angstrom": {"Si147–Si136": 3.37, "Si147–Si116": 3.41, "Si136–Si141": 3.44, "Si147–Si141": 3.48, "Si141–Si116": 3.51, "Si136–Si116": 3.52}, "new_bonds_angstrom": {"Si116–H284": 1.56}, "largest_move_of_a_host_atom_angstrom": {"within 5 Å": 0.26, "beyond": 0.04}, "hirshfeld_spins": {"Si136": 0.22, "Si141": 0.11, "Si116": 0.1, "Si147": 0.09}, "hyperfine_couplings_MHz": [{"atom": "Si136", "isotope": "Si-29", "isotropic": -115.6, "principal_values": [-176.7, -86.0, -84.1]}, {"atom": "Si116", "isotope": "Si-29", "isotropic": -87.6, "principal_values": [-124.8, -69.2, -68.9]}, {"atom": "H284", "isotope": "H-1", "isotropic": 78.3, "principal_values": [63.9, 65.6, 105.3]}, {"atom": "Si141", "isotope": "Si-29", "isotropic": -27.5, "principal_values": [-53.3, -15.0, -14.2]}], "localised_orbitals": [{"eV": 0.07, "spin": "up", "filling": 1.0, "share_on_the_near_atoms": 0.75, "largest_shares": {"Si136": 0.16, "H284": 0.14, "Si141": 0.07, "Si147": 0.06}}, {"eV": 1.17, "spin": "down", "filling": 0.0, "share_on_the_near_atoms": 0.74, "largest_shares": {"H284": 0.14, "Si136": 0.13, "Si141": 0.1, "Si147": 0.09}}, {"eV": 1.79, "spin": "up", "filling": 0.0, "share_on_the_near_atoms": 0.71, "largest_shares": {"Si141": 0.2, "Si147": 0.14, "H284": 0.1, "C124": 0.04}}, {"eV": 1.88, "spin": "up", "filling": 0.0, "share_on_the_near_atoms": 0.71, "largest_shares": {"Si136": 0.17, "Si147": 0.14, "H284": 0.1, "Si141": 0.07}}], "included_correction_for_periodic_images_eV": 0.27}, {"charge": "+1", "net_spin_moment_mu_B": 0, "atoms": [{"atom": "H284", "bonds_angstrom": {"Si116": 1.452}, "iao_charge": -0.17}, {"atom": "Si147", "bonds_angstrom": {"C162": 1.848, "C125": 1.873, "C132": 1.876}, "bond_angles_degrees": [108.3, 112.8, 115.1], "iao_charge": 0.91, "iao_charge_in_the_clean_stack": 1.06}, {"atom": "Si136", "bonds_angstrom": {"C121": 1.902, "C122": 1.907, "C151": 1.936}, "bond_angles_degrees": [103.7, 115.2, 117.2], "iao_charge": 0.79, "iao_charge_in_the_clean_stack": 1.05}, {"atom": "Si141", "bonds_angstrom": {"C156": 1.832, "C124": 1.861, "C128": 1.882}, "bond_angles_degrees": [108.9, 113.9, 114.7], "iao_charge_in_the_clean_stack": 1.06}, {"atom": "Si116", "bonds_angstrom": {"H284": 1.452, "C102": 1.856, "C91": 1.857, "C96": 1.859}, "bond_angles_degrees": [101.4, 104.5, 105.9, 113.2, 114.7, 115.3], "iao_charge_in_the_clean_stack": 1.05}], "distances_across_the_defect_angstrom": {"Si147–Si136": 3.08, "Si136–Si141": 3.13, "Si147–Si141": 3.2, "Si147–Si116": 3.41, "Si136–Si116": 3.49, "Si141–Si116": 3.49}, "new_bonds_angstrom": {"Si116–H284": 1.45}, "largest_move_of_a_host_atom_angstrom": {"within 5 Å": 0.29, "beyond": 0.07}, "localised_orbitals": [{"eV": 0.05, "spin": "both", "filling": 1.0, "share_on_the_near_atoms": 0.7, "largest_shares": {"H284": 0.13, "Si136": 0.13, "Si141": 0.09, "Si147": 0.08}}, {"eV": 2.28, "spin": "both", "filling": 0.0, "share_on_the_near_atoms": 0.73, "largest_shares": {"Si141": 0.19, "Si147": 0.16, "H284": 0.08, "Si136": 0.06}}, {"eV": 2.51, "spin": "both", "filling": 0.0, "share_on_the_near_atoms": 0.69, "largest_shares": {"Si136": 0.19, "Si147": 0.13, "Si141": 0.08, "H284": 0.08}}], "included_correction_for_periodic_images_eV": 0.08, "near_atoms_angstrom": {"H284": [0.13, 0.14, -0.4], "Si116": [0.06, 0.12, -1.85], "Si141": [-0.46, -1.67, 1.1], "Si147": [1.76, 0.64, 1.06], "Si136": [-1.24, 1.36, 1.15], "C96": [-0.4, -1.63, -2.27], "C128": [0.86, -2.79, 0.35], "C91": [-1.25, 1.35, -2.31], "C124": [-2.1, -2.07, 0.34], "C102": [1.79, 0.62, -2.31], "C121": [-2.88, 0.33], "C132": [2.95, -0.62, 0.33], "C122": [-0.76, 2.97, 0.24], "C125": [2.13, 2.31, 0.32], "Si113": [0.88, -2.82, -1.58], "Si109": [-2.1, -2.09, -1.59], "C156": [-0.44, -1.65, 2.93], "C162": [1.73, 0.59, 2.91], "C151": [-1.25, 1.4, 3.08]}}, {"charge": "0", "net_spin_moment_mu_B": 1, "atoms": [{"atom": "H284", "bonds_angstrom": {"Si116": 1.473}, "iao_charge": -0.14}, {"atom": "Si147", "bonds_angstrom": {"C162": 1.878, "C125": 1.89, "C132": 1.97}, "bond_angles_degrees": [103.4, 105.6, 115.1], "iao_charge": 0.76, "iao_charge_in_the_clean_stack": 1.06}, {"atom": "Si136", "bonds_angstrom": {"C122": 1.914, "C151": 1.973, "C121": 1.987}, "bond_angles_degrees": [100.2, 108.1, 116.9], "iao_charge": 0.73, "iao_charge_in_the_clean_stack": 1.05}, {"atom": "Si141", "bonds_angstrom": {"C156": 1.865, "C124": 1.87, "C128": 1.892}, "bond_angles_degrees": [109.9, 112.4, 113.9], "iao_charge": 0.74, "iao_charge_in_the_clean_stack": 1.06}, {"atom": "Si116", "bonds_angstrom": {"H284": 1.473, "C96": 1.858, "C91": 1.862, "C102": 1.866}, "bond_angles_degrees": [97.0, 108.6, 109.1, 111.8, 113.8, 115.2], "iao_charge": 0.88, "iao_charge_in_the_clean_stack": 1.05}], "distances_across_the_defect_angstrom": {"Si147–Si136": 2.71, "Si136–Si141": 3.1, "Si147–Si141": 3.19, "Si147–Si116": 3.33, "Si136–Si116": 3.36, "Si141–Si116": 3.41}, "new_bonds_angstrom": {"Si116–H284": 1.47}, "largest_move_of_a_host_atom_angstrom": {"within 5 Å": 0.24, "beyond": 0.09}, "hirshfeld_spins": {"Si141": 0.33, "Si147": 0.09, "Si136": 0.06}, "hyperfine_couplings_MHz": [{"atom": "Si141", "isotope": "Si-29", "isotropic": -393.9, "principal_values": [-502.4, -340.2, -339.1]}, {"atom": "Si147", "isotope": "Si-29", "isotropic": -91.2, "principal_values": [-108.5, -84.0, -81.0]}, {"atom": "C156", "isotope": "C-13", "isotropic": 28.7, "principal_values": [24.6, 25.0, 36.6]}, {"atom": "H284", "isotope": "H-1", "isotropic": -20.4, "principal_values": [-34.0, -30.2, 2.8]}], "localised_orbitals": [{"eV": 0.17, "spin": "up", "filling": 1.0, "share_on_the_near_atoms": 0.73, "largest_shares": {"Si136": 0.12, "H284": 0.12, "Si147": 0.11, "C151": 0.06}}, {"eV": 0.35, "spin": "down", "filling": 1.0, "share_on_the_near_atoms": 0.76, "largest_shares": {"Si136": 0.15, "Si147": 0.13, "H284": 0.12, "C151": 0.06}}, {"eV": 1.54, "spin": "up", "filling": 1.0, "share_on_the_near_atoms": 0.78, "largest_shares": {"Si141": 0.25, "H284": 0.1, "Si147": 0.09, "Si136": 0.06}}, {"eV": 2.9, "spin": "down", "filling": 0.0, "share_on_the_near_atoms": 0.71, "largest_shares": {"Si141": 0.23, "H284": 0.09, "Si147": 0.08, "Si136": 0.07}}, {"eV": 3.32, "spin": "up", "filling": 0.0, "share_on_the_near_atoms": 0.66, "largest_shares": {"Si147": 0.15, "Si136": 0.14, "H284": 0.08, "C132": 0.06}}, {"eV": 3.43, "spin": "down", "filling": 0.0, "share_on_the_near_atoms": 0.61, "largest_shares": {"Si147": 0.15, "Si136": 0.13, "H284": 0.07, "C132": 0.06}}], "included_correction_for_periodic_images_eV": 0.0}, {"charge": "−1", "net_spin_moment_mu_B": 0, "atoms": [{"atom": "H284", "bonds_angstrom": {"C122": 1.09}, "iao_charge": 0.18}, {"atom": "Si147", "bonds_angstrom": {"C162": 1.886, "C125": 1.887, "C132": 1.946, "Si136": 2.401}, "bond_angles_degrees": [103.1, 105.6, 106.3, 107.2, 116.1, 119.1], "iao_charge": 0.77, "iao_charge_in_the_clean_stack": 1.06}, {"atom": "Si136", "bonds_angstrom": {"C121": 2.148, "Si141": 2.255, "Si116": 2.337, "Si147": 2.401}, "bond_angles_degrees": [87.1, 90.6, 93.8, 97.4, 103.4, 164.9], "iao_charge": 0.17, "iao_charge_in_the_clean_stack": 1.05}, {"atom": "Si141", "bonds_angstrom": {"C156": 1.876, "C124": 1.877, "C128": 1.906, "Si136": 2.255}, "bond_angles_degrees": [96.0, 102.4, 110.5, 110.7, 116.0, 120.9], "iao_charge": 0.77, "iao_charge_in_the_clean_stack": 1.06}, {"atom": "Si116", "bonds_angstrom": {"C91": 1.873, "C96": 1.896, "C102": 1.914, "Si136": 2.337}, "bond_angles_degrees": [95.8, 108.5, 109.4, 111.5, 111.9, 119.1], "iao_charge": 0.71, "iao_charge_in_the_clean_stack": 1.05}, {"atom": "C122", "bonds_angstrom": {"H284": 1.09, "Si107": 1.835, "Si137": 1.848, "Si139": 1.87}, "bond_angles_degrees": [90.4, 105.4, 108.2, 113.2, 116.1, 119.8], "iao_charge": -1.0, "iao_charge_in_the_clean_stack": -1.08}, {"atom": "C151", "bonds_angstrom": {"Si167": 1.806, "Si172": 1.821, "Si166": 1.845}, "bond_angles_degrees": [112.8, 117.4, 122.7], "iao_charge": -1.14, "iao_charge_in_the_clean_stack": -1.03}], "distances_across_the_defect_angstrom": {"Si136–Si141": 2.25, "Si136–Si116": 2.34, "Si147–Si136": 2.4, "Si147–Si116": 3.26, "Si147–Si141": 3.31, "Si141–Si116": 3.35}, "new_bonds_angstrom": {"Si116–Si136": 2.34, "C122–H284": 1.09, "Si136–Si141": 2.25, "Si136–Si147": 2.4}, "broken_bonds_angstrom": {"C122–Si136": 2.78, "Si136–C151": 2.85}, "largest_move_of_a_host_atom_angstrom": {"within 5 Å": 1.15, "beyond": 0.15}, "localised_orbitals": [{"eV": 0.6, "spin": "both", "filling": 1.0, "share_on_the_near_atoms": 0.6, "largest_shares": {"Si136": 0.19, "Si141": 0.14, "C124": 0.07, "Si147": 0.04}}, {"eV": 1.19, "spin": "both", "filling": 1.0, "share_on_the_near_atoms": 0.7, "largest_shares": {"C151": 0.25, "Si136": 0.11, "Si147": 0.1, "Si116": 0.09}}, {"eV": 3.69, "spin": "both", "filling": 0.0, "share_on_the_near_atoms": 0.35, "largest_shares": {"Si136": 0.09, "Si147": 0.05, "C121": 0.04, "C151": 0.02}}], "included_correction_for_periodic_images_eV": 0.05}, {"charge": "−2", "net_spin_moment_mu_B": 1, "atoms": [{"atom": "H284", "bonds_angstrom": {"C122": 1.096}, "iao_charge": 0.2}, {"atom": "Si147", "bonds_angstrom": {"C125": 1.903, "C162": 1.907, "C132": 1.924, "Si136": 2.275}, "bond_angles_degrees": [101.8, 104.4, 107.6, 108.7, 114.3, 120.2], "iao_charge": 0.73, "iao_charge_in_the_clean_stack": 1.06}, {"atom": "Si136", "bonds_angstrom": {"Si141": 2.218, "Si147": 2.275, "Si116": 2.287}, "bond_angles_degrees": [90.9, 93.7, 95.4], "iao_charge": -0.08, "iao_charge_in_the_clean_stack": 1.05}, {"atom": "Si141", "bonds_angstrom": {"C124": 1.886, "C156": 1.888, "C128": 1.907, "Si136": 2.218}, "bond_angles_degrees": [98.6, 101.9, 110.7, 111.3, 114.5, 119.2], "iao_charge": 0.76, "iao_charge_in_the_clean_stack": 1.06}, {"atom": "Si116", "bonds_angstrom": {"C91": 1.887, "C96": 1.903, "C102": 1.913, "Si136": 2.287}, "bond_angles_degrees": [98.7, 108.5, 109.8, 110.6, 112.2, 116.7], "iao_charge": 0.72, "iao_charge_in_the_clean_stack": 1.05}, {"atom": "C121", "bonds_angstrom": {"Si106": 1.829, "Si150": 1.831, "Si144": 1.842}, "bond_angles_degrees": [109.4, 109.5, 114.2], "iao_charge": -1.09, "iao_charge_in_the_clean_stack": -1.06}, {"atom": "C122", "bonds_angstrom": {"H284": 1.096, "Si107": 1.825, "Si137": 1.832, "Si139": 1.868}, "bond_angles_degrees": [93.5, 106.7, 109.5, 111.0, 114.0, 119.2], "iao_charge": -1.01, "iao_charge_in_the_clean_stack": -1.08}, {"atom": "C151", "bonds_angstrom": {"Si167": 1.794, "Si172": 1.803, "Si166": 1.817}, "bond_angles_degrees": [115.1, 117.5, 124.9], "iao_charge": -1.16, "iao_charge_in_the_clean_stack": -1.03}], "distances_across_the_defect_angstrom": {"Si136–Si141": 2.22, "Si147–Si136": 2.27, "Si136–Si116": 2.29, "Si147–Si116": 3.25, "Si147–Si141": 3.28, "Si141–Si116": 3.33}, "new_bonds_angstrom": {"Si116–Si136": 2.29, "C122–H284": 1.1, "Si136–Si141": 2.22, "Si136–Si147": 2.27}, "broken_bonds_angstrom": {"C121–Si136": 2.53, "C122–Si136": 2.83, "Si136–C151": 3.03}, "largest_move_of_a_host_atom_angstrom": {"within 5 Å": 1.27, "beyond": 0.17}, "hirshfeld_spins": {"Si136": 0.29, "C121": 0.12, "Si147": 0.09, "C151": 0.06}, "hyperfine_couplings_MHz": [{"atom": "Si136", "isotope": "Si-29", "isotropic": -893.7, "principal_values": [-948.0, -869.3, -863.8]}, {"atom": "C121", "isotope": "C-13", "isotropic": 100.5, "principal_values": [87.8, 88.1, 125.7]}, {"atom": "Si147", "isotope": "Si-29", "isotropic": -80.3, "principal_values": [-99.0, -73.0, -69.0]}, {"atom": "C151", "isotope": "C-13", "isotropic": 28.5, "principal_values": [21.6, 21.8, 42.2]}], "localised_orbitals": [{"eV": 1.17, "spin": "down", "filling": 1.0, "share_on_the_near_atoms": 0.63, "largest_shares": {"Si136": 0.18, "Si141": 0.15, "C151": 0.08, "C124": 0.06}}, {"eV": 1.54, "spin": "up", "filling": 1.0, "share_on_the_near_atoms": 0.69, "largest_shares": {"C151": 0.28, "C121": 0.1, "Si136": 0.08, "Si147": 0.07}}, {"eV": 1.77, "spin": "down", "filling": 1.0, "share_on_the_near_atoms": 0.7, "largest_shares": {"C151": 0.29, "C121": 0.11, "Si136": 0.07, "Si147": 0.06}}, {"eV": 2.95, "spin": "up", "filling": 1.0, "share_on_the_near_atoms": 0.8, "largest_shares": {"Si136": 0.24, "C121": 0.12, "C151": 0.09, "Si147": 0.08}}, {"eV": 4.02, "spin": "down", "filling": 0.0, "share_on_the_near_atoms": 0.68, "largest_shares": {"Si136": 0.2, "C121": 0.09, "Si147": 0.08, "C151": 0.05}}], "included_correction_for_periodic_images_eV": 0.27}], "hydrogen's_vibrations_in_r²SCAN": {"charge": "+1", "stretches_with_only_that_bond's_atoms_moving_per_cm": [{"bond": "Si116–H284", "length_angstrom": 1.451, "with_H": {"harmonic": 2335, "anharmonic_fundamental": 2242}, "with_D": {"harmonic": 1680, "anharmonic_fundamental": 1632}}], "harmonic_modes_of_its_H_with_all_other_atoms_held_per_cm": [662, 670, 2306], "their_zero_point_energy_eV": {"H": 0.226, "D": 0.16}}, "higher_forms_with_the_passivant": {"charge +3": {"r²SCAN": [{"eV_higher": 1.59, "net_spin_moment_mu_B": 0, "new_bonds_angstrom": {"Si106–H284": 1.7, "C121–H284": 1.11}, "broken_bonds_angstrom": {"Si106–C121": 2.53}}]}, "charge +2": {"HSE06": [{"eV_higher": 0.1, "net_spin_moment_mu_B": 1, "new_bonds_angstrom": {"Si136–H284": 1.64}}], "r²SCAN": [{"eV_higher": 0.09, "net_spin_moment_mu_B": 1, "new_bonds_angstrom": {"Si136–H284": 1.68, "Si141–H284": 1.81}}, {"eV_higher": 0.13, "net_spin_moment_mu_B": 1, "new_bonds_angstrom": {"Si136–H284": 1.64}}, {"eV_higher": 1.52, "net_spin_moment_mu_B": 1, "new_bonds_angstrom": {"C121–H284": 1.11, "Si136–Si147": 2.47, "Si136–H284": 1.74}, "broken_bonds_angstrom": {"C121–Si136": 2.82}}]}, "charge +1": {"r²SCAN": [{"eV_higher": 0.07, "net_spin_moment_mu_B": 0, "new_bonds_angstrom": {"Si136–H284": 1.65, "Si141–H284": 1.69}}, {"eV_higher": 0.22, "net_spin_moment_mu_B": 0, "new_bonds_angstrom": {"Si136–H284": 1.55, "Si147–H284": 1.77}}, {"eV_higher": 1.27, "net_spin_moment_mu_B": 0, "new_bonds_angstrom": {"C132–H284": 1.09, "Si136–Si147": 2.33}, "broken_bonds_angstrom": {"C132–Si147": 2.9}}]}, "charge 0": {"HSE06": [{"eV_higher": 0.05, "net_spin_moment_mu_B": 1, "new_bonds_angstrom": {"Si136–H284": 1.75, "Si141–H284": 1.59}}], "r²SCAN": [{"eV_higher": 0.09, "net_spin_moment_mu_B": 1, "new_bonds_angstrom": {"Si136–H284": 1.73, "Si141–H284": 1.58}}, {"eV_higher": 0.12, "net_spin_moment_mu_B": 1, "new_bonds_angstrom": {"Si116–H284": 1.47}}, {"eV_higher": 0.29, "net_spin_moment_mu_B": 1, "new_bonds_angstrom": {"Si136–H284": 1.62, "Si147–H284": 1.65}}, {"eV_higher": 0.82, "net_spin_moment_mu_B": 1, "new_bonds_angstrom": {"C122–H284": 1.09, "Si136–Si141": 2.31, "Si136–Si147": 2.56}, "broken_bonds_angstrom": {"C122–Si136": 2.82}}]}, "charge −1": {"HSE06": [{"eV_higher": 0.06, "net_spin_moment_mu_B": 0, "new_bonds_angstrom": {"Si116–H284": 1.47, "Si136–Si147": 2.58}}], "r²SCAN": [{"eV_higher": 0.11, "net_spin_moment_mu_B": 0, "new_bonds_angstrom": {"Si116–H284": 1.47, "Si136–Si141": 2.63, "Si136–Si147": 2.58}}, {"eV_higher": 0.2, "net_spin_moment_mu_B": 0, "new_bonds_angstrom": {"Si116–Si136": 2.52, "Si136–Si147": 2.49, "Si136–H284": 1.8, "Si141–H284": 1.45}, "broken_bonds_angstrom": {"Si136–C151": 2.58}}, {"eV_higher": 0.28, "net_spin_moment_mu_B": 0, "new_bonds_angstrom": {"Si136–H284": 1.48}}]}, "charge −2": {"r²SCAN": [{"eV_higher": 0.09, "net_spin_moment_mu_B": 1, "new_bonds_angstrom": {"Si116–Si136": 2.28, "C121–H284": 1.1, "Si136–Si141": 2.27, "Si136–Si147": 2.2}, "broken_bonds_angstrom": {"C121–Si136": 2.84, "C122–Si136": 2.58, "Si136–C151": 3.08}}, {"eV_higher": 0.34, "net_spin_moment_mu_B": 1, "new_bonds_angstrom": {"Si136–H284": 1.59, "Si141–H284": 1.53}}, {"eV_higher": 0.43, "net_spin_moment_mu_B": 1, "new_bonds_angstrom": {"Si116–H284": 1.65, "Si147–H284": 1.63}}, {"eV_higher": 0.46, "net_spin_moment_mu_B": 1, "new_bonds_angstrom": {"Si116–H284": 1.83, "Si136–Si141": 2.62, "Si147–H284": 1.55}, "broken_bonds_angstrom": {"Si136–C151": 2.34}}, {"eV_higher": 0.51, "net_spin_moment_mu_B": 1, "new_bonds_angstrom": {"Si136–H284": 1.52, "Si147–H284": 1.57}}]}}, "charges_tried_and_not_held_with_the_passivant": {"r²SCAN": {"+4": "a hole lay in the stack's own filled states, wholly or in part", "−4": "an electron lay in the stack's own empty states, wholly or in part"}}, "run_times": ["r²SCAN relaxation in our DFT code, 54 runs (282 to 284 atoms): 42 to 1,029 s each on 16 vCPUs (AMD EPYC, Intel Xeon, Intel Xeon 6975P-C, Intel Xeon Platinum 8488C).", "search of the defect's forms with the learned potential PET-MAD, 6 runs (282 to 284 atoms): 398 to 948 s each on 16 vCPUs (AMD EPYC, Intel Xeon).", "r²SCAN single point with a search for lower states in our DFT code, 4 runs (283 to 284 atoms): 96 to 129 s each on 16 vCPUs (AMD EPYC).", "r²SCAN rough single points on the proposed forms in our DFT code, 19 runs (282 to 284 atoms): 34 to 124 s each on 16 vCPUs (AMD EPYC, AMD EPYC 9755, Intel Xeon, Intel Xeon 6975P-C).", "r²SCAN relaxation in our DFT code, 99 runs (282 to 283 atoms): 10 to 39 s each on one H100.", "relaxations with a learned potential, and not DFT, 30 runs (282 to 284 atoms): 5 to 14 s each on one shared H100.", "r²SCAN single point with a search for lower states in our DFT code, 14 runs (282 to 283 atoms): 11 to 30 s each on one H100.", "HSE06 relaxation in our DFT code, 6 runs (283 to 284 atoms): 188 to 584 s each on 16 vCPUs (AMD EPYC).", "HSE06 single point with a search for lower states in our DFT code, 13 runs (282 to 284 atoms): 31 to 49 s each on one H100.", "HSE06 relaxation in our DFT code, 20 runs (282 to 284 atoms): 13 to 25 s each on one H100.", "HISS single point with a search for lower states in our DFT code, 11 runs (282 to 283 atoms): 46 to 65 s each on one H100.", "HISS single point with a search for lower states in our DFT code (283 atoms): 56 s on one H200.", "TASK single point with a search for lower states in our DFT code, 11 runs (282 to 283 atoms): 11 to 23 s each on one H100.", "TASK single point with a search for lower states in our DFT code (283 atoms): 86 s on 16 vCPUs (AMD EPYC).", "r²SCAN displacements of hydrogen in our DFT code (283 atoms): 451 s on 16 vCPUs (AMD EPYC 9755).", "HSE06 relaxation in our DFT code (284 atoms): 21 s on one H200.", "HSE06 single point with a search for lower states in our DFT code, 2 runs (284 atoms): 29 to 39 s each on one H200."]}